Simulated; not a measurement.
{"formula": "Ca5Si2Bi2", "space_group": "Cmce", "property": "electric field gradients and quadrupole couplings", "method": {"name": "r²SCAN+rVV10", "program": "dft", "known_error": "In our tests on 74 crystals, none a known magnet or with a U, 83 quadrupole couplings lay typically 10% from the measured ones, but small ones can be far off, and in four salts with nearly degenerate d orbitals Fe's Mössbauer splittings were mostly 1.6 to 3 times too large."}, "notes": ["The gradients are for atoms at rest. Vzz is the tensor's principal value of largest size. A coupling is the size of eQVzz/h, for the isotope's tabulated quadrupole moment Q (Stone, IAEA, INDC(NDS)-0833, 2021, and for Bi arXiv:2503.19488). A site's number counts its element's sites in the structure's order. The gradients are calculated with harder PAW data than usual, which can change the gradients at elements other than Bi by about a tenth.", "Spin–orbit coupling is left out, which can move the gradients at and beside Bi. In our tests it moved some heavy elements' by next to nothing, and Bi's in Bi₂Se₃ by over half.", "The gradients are those of the magnetic state, whose order, uneven filling of the orbitals or slight distortion can give a site a gradient or an asymmetry that the structure's symmetry forbids. Where it makes a site's atoms differ, the largest is given. An NQR line leaves out the hyperfine field of that order, which would split it."], "caution": "Some of these results are doubtful; see the notes after them.", "structure": {"cell": {"a": 15.919, "b": 8.143, "c": 8}, "sites": [["Ca", "4a", 0, 0, 0], ["Ca", "16g", 0.1337, 0.1761, 0.3267], ["Si", "8f", 0, 0.1024, 0.6051], ["Bi", "8d", 0.2046, 0, 0]], "relaxed_in": "r²SCAN+rVV10", "starting_structure": "a calculated one from the Alexandria database"}, "values": {"sites": {"Ca1": {"Vzz_1e21_V_per_m2": -1.55, "asymmetry": 0.54, "isotope": "43Ca", "quadrupole_coupling_size_MHz": 1.52, "highest_NQR_line_MHz": 0.317}, "Ca2": {"Vzz_1e21_V_per_m2": -1.55, "asymmetry": 0.45, "isotope": "43Ca", "quadrupole_coupling_size_MHz": 1.53, "highest_NQR_line_MHz": 0.321}, "Si": {"Vzz_1e21_V_per_m2": -0.71, "asymmetry": 0.6}, "Bi": {"Vzz_1e21_V_per_m2": 20.0, "asymmetry": 0.2, "Vzz_axis": "at 36° to its shortest bond (to Ca)", "isotope": "209Bi", "quadrupole_coupling_size_MHz": 204, "highest_NQR_line_MHz": 33.9}}}, "ground_state": {"method": "r²SCAN+rVV10", "program": "dft", "energy_above_hull_meV_per_atom": 104, "magnetic_order": "antiferromagnetic"}, "notes_on_the_results": {"notes": ["By Löwdin's projections, Bi's p orbital along the axis of Vzz holds 1.31 electrons, and the two across it 1.39 each on average. These counts move charge from anions to cations, so they compare only between sites with like neighbours, and to about 0.03 electron. In our tests an imbalance of under 0.2 electron followed the gradient poorly.", "At Ca1, Ca2 and Si, a coarser mesh of k-points may change the gradient by up to a quarter, or by 0.04 × 10²¹ V/m² where it is small.", "The remaining notes are on the crystal's structure and ground state.", "Each spin is spread over several atoms or lies between them. The spin density's absolute value adds up to 1.31 μB per formula unit, and the moments within atomic spheres, without their signs, to 0.44. The state that counts as parallel spins has a net moment of 1.17 μB per formula unit. DFT often gives a metal weak moments that the real one lacks, so this one's may not be real.", "Spin–orbit coupling takes the ground state's density of states at the Fermi level from 0.48 to 0.63 per eV per atom. So large a change may come from a sharp peak, and is then unreliable. The coupling's change in the states at the Fermi level is only rough, above all near a band's edge, since its tetrahedra aren't corrected for the bands' curvature. The states vary steeply with energy near the Fermi level, so their average can be far from the density at that level itself."]}, "run_times": {"this_property": ["r²SCAN+rVV10 single point with electric field gradients, 2 runs (36 atoms, spin-polarised, 800 eV cutoff): 6.0 min (48 k-points) and 23 min (100 k-points) on 16 vCPUs (Intel Xeon).", "r²SCAN+rVV10 single point (36 atoms, 100 k-points, spin-polarised): 4.5 min on 16 vCPUs (Intel Xeon).", "Together these used 9.0 vCPU-hours."]}}